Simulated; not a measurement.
{"formula": "Cs2AlU3O12", "space_group": "R-3m", "property": "plasma frequency and Fermi velocity", "method": {"name": "r²SCAN", "program": "The DFT code and BoltzTraP2 26.3.1", "known_error": "In our tests on 28 metals, its plasma frequencies missed the measured ones by 13% in the median and were mostly too high, most of all in the magnets Fe and FeSn, at 1.7 and 2.6 times the measured."}, "notes": ["BoltzTraP2 interpolated the bands from 580 irreducible k-points. The sums over the Fermi surface are at 300 K, without spin–orbit coupling. The plasma frequency is Drude's, unscreened. All electrons are taken to have one mean free path λ, which isn't calculated. Correlations that make electrons heavier are left out.", "In reality an actinide's 5f bands are much changed by spin–orbit coupling and by correlation, which are left out, so these figures are only a rough guide wherever those bands reach the Fermi level."], "caution": "The crystal's structure or ground state is in some doubt; see the notes after the results.", "values": {"plasma_frequency_eV": 1.22, "rms_fermi_velocity_1e5_m_per_s": 1.54, "resistivity_times_mean_free_path_1e-16_ohm_m2": 57.2, "lowest_plasma_frequency_eV": 0.94, "highest_plasma_frequency_eV": 1.64, "resistivity_times_mean_free_path_along_best_axis_1e-16_ohm_m2": 35.7, "resistivity_times_mean_free_path_along_worst_axis_1e-16_ohm_m2": 81.7}, "structure": {"cell": {"a": 7.915, "c": 17.249}, "sites": [["Cs", "6c", 0, 0, 0.373], ["Al", "3a", 0, 0, 0], ["U", "9d", 0.5, 0, 0.5], ["O", "18h", 0.1148, 0.8852, 0.9384], ["O", "18h", 0.1268, 0.8732, 0.1967]], "relaxed_in": "r²SCAN", "starting_structure": "a calculated one from the Alexandria database"}, "ground_state": {"method": "r²SCAN", "program": "dft", "energy_above_hull_meV_per_atom": 55, "magnetic_order": "none"}, "notes_on_the_results": {"notes": ["The plasma frequency is 0.94 eV in the ab plane and 1.64 along c, with a root mean square of 1.22. On their own k-mesh, these sums have 0.41 states per eV and atom at the Fermi level.", "The resistivity times λ is 81.7 × 10⁻¹⁶ Ω m² in the ab plane and 35.7 along c, with a harmonic mean of 57.2.", "The remaining notes are on the crystal's structure and ground state.", "The ground state's Fermi level lies about 0.2 eV below a gap of about 2.0 eV, with 1 hole between them for every 18 atoms.", "By the formula's charges, its anions' p bands have holes, which r²SCAN tends to spread too far. A real crystal would probably trap those, on single anions or between two, and so have a gap."]}, "run_times": {"this_property": ["r²SCAN single point with band energies, 7 runs (18 atoms, 175 k-points): from 15 s (bands at 44 k-points) to 41 s (bands at 320 k-points) on 16 vCPUs, summing to 3.2 min.", "BoltzTraP2, band interpolation and Boltzmann transport, 4 runs (18 atoms, 5 bands): from 4 s (44 irreducible k-points) to 7 s (580 irreducible k-points) on 4 vCPUs (AMD EPYC), summing to 20 s.", "Together these used 53 vCPU-minutes."]}}